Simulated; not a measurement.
{"formula": "LaAgGa6", "space_group": "P4/mmm", "property": "relaxed structure and formation energy", "method": {"name": "r²SCAN", "program": "dft", "known_error": "On alloys and other crystals with few anions or none in our tests, it missed measured formation enthalpies by 0.05 eV per atom and volumes by 1.5% on average. Its competing phases and elements may have used one too. Put on one zero, their energies agreed within 0.13 meV per atom in nine of ten, but about one magnetic run in fifty ended in another state."}, "notes": ["A learned potential took the relaxation's first steps, and DFT finished it. No distortion of lower symmetry was looked for, except any that an order of spins or orbitals brings, so the crystal may be unstable against one.", "The hull is built from a list of measured and predicted phases of these elements, in the same method. Most of those were relaxed by a learned potential and then loosely by DFT, which in a few left the potential's cell as it was.", "In our tests the cohesive energies of 22 transition metals missed by 0.4 eV per atom on average, and a compound carries its elements' errors in proportion.", "The states at the Fermi level are averaged over about 0.1 eV.", "A label such as Ga1 counts that element's sites, in the structure's order.", "The formation energy is relative to double hcp La, fcc Ag and α-Ga.", "Our list of phases has no other structure of this formula, so none was compared."], "structure": {"cell": {"a": 4.54, "c": 7.67}, "sites": [["La", "1a", 0, 0, 0], ["Ag", "1b", 0, 0, 0.5], ["Ga", "2h", 0.5, 0.5, 0.159], ["Ga", "4i", 0, 0.5, 0.3245]], "relaxed_in": "r²SCAN", "before_relaxation": {"source": "a calculated one from the Alexandria database", "space_group": "P4/mmm", "cell": {"a": 4.582, "c": 7.759}, "sites": [["La", "1a", 0, 0, 0], ["Ag", "1b", 0, 0, 0.5], ["Ga", "2h", 0.5, 0.5, 0.1583], ["Ga", "4i", 0, 0.5, 0.3226]]}}, "values": {"formation_energy_eV_per_atom": -0.379, "energy_above_hull_meV_per_atom": 0, "cohesive_energy_eV_per_atom": 3.36, "band_gap_eV": 0.0, "states_at_fermi_level_per_eV_per_atom": 0.21, "unenhanced_sommerfeld_coefficient_mJ_per_K2_per_mol_of_atoms": 0.5, "density_g_per_cm3": 6.99, "volume_Å3_per_atom": 19.76, "magnetic_order": "none", "dimensions_of_bonding": 3, "is_polar": false, "nearest_neighbours_Å": {"Ga–Ga": 2.44, "Ag–Ga": 2.64, "La–Ga": 3.37}, "neighbours": {"La": "16 Ga (8 at 3.37 and 8 at 3.43 Å)", "Ag": "8 Ga at 2.64 Å [cube]", "Ga1": "5 Ga (1 at 2.44 and 4 at 2.60 Å) and 4 La at 3.43 Å", "Ga2": "7 Ga (2 at 2.60, 1 at 2.69 and 4 at 3.21 Å), 2 Ag at 2.64 Å and 2 La at 3.37 Å"}, "shortest_distances_of_other_pairs_Å": {"La–Ag": 3.83}, "lowest_mixture_of_other_formulas": [{"formula": "LaGa6", "space_group": "C2/m", "share_of_atoms": 0.656, "formation_energy_eV_per_atom": -0.419, "structure_is_from": "our own calculations"}, {"formula": "La2AgGa10", "space_group": "I4/mmm", "share_of_atoms": 0.203, "formation_energy_eV_per_atom": -0.451, "structure_is_by_analogy": true}, {"formula": "Ag7Ga2", "space_group": "P-62m", "share_of_atoms": 0.141, "formation_energy_eV_per_atom": -0.014, "structure_is_by_analogy": true}], "energy_above_that_mixture_meV_per_atom": -10}, "notes_on_the_results": {"notes": ["The relaxed crystal is itself among the listed phases, one from Alexandria.", "No moments survive from a start with parallel spins.", "Its electrons could fill whole bands, but these overlap the next by at least 1.56 eV."]}, "run_times": {"relaxation_and_ground_state": ["The learned potential PET-MAD, first guess at the structure, which DFT may not use (8 atoms): 9 s on 4 vCPUs (Intel Xeon).", "r²SCAN single point, 4 runs (8 atoms): from 8 s (192 k-points, light settings) to 15 s (576 k-points) on 4 vCPUs (AMD EPYC), summing to 44 s.", "r²SCAN relaxation (8 atoms, 256 k-points, 5 steps): 17 s on 4 vCPUs (AMD EPYC).", "r²SCAN relaxation (8 atoms, 576 k-points, 4 steps): 10 s on 16 vCPUs (AMD EPYC).", "r²SCAN single point with band energies (8 atoms, 294 k-points, bands at 129 k-points): 17 s on 4 vCPUs (AMD EPYC).", "Together these used 8.5 vCPU-minutes."]}}